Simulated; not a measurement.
{"formula": "Sc4PNS2", "space_group": "P2/m", "property": "band gap", "method": {"name": "HSE06, without phonons or spin–orbit coupling", "program": "dft", "known_error": "In our tests HSE06 closed several narrow gaps, of up to 0.3 eV, and an optical one of 0.75 eV. A zero can also be false where the real crystal has a lower symmetry."}, "notes": ["The calculation keeps the crystal's symmetry, so it could miss a gap that needs orbitals or charges to order, or atoms to pair."], "values": {"band_gap_eV": 0.0}, "structure": {"cell": {"a": 6.204, "b": 3.555, "c": 6.282, "beta": 108.99}, "sites": [["Sc", "2m", 0.2815, 0, 0.7857], ["Sc", "2n", 0.2676, 0.5, 0.2231], ["P", "1a", 0, 0, 0], ["N", "1e", 0.5, 0.5, 0], ["S", "1f", 0, 0.5, 0.5], ["S", "1g", 0.5, 0, 0.5]], "relaxed_in": "r²SCAN", "starting_structure": "a calculated one from the Alexandria database"}, "ground_state": {"method": "r²SCAN", "program": "dft", "energy_above_hull_meV_per_atom": 107, "band_gap_eV": 0.0, "magnetic_order": "none"}, "run_times": {"this_property": ["HSE06 single point with band energies (8 atoms, 128 k-points, bands at 6 k-points): 27 s on 16 vCPUs (Intel Xeon)."]}}